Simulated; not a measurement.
{"formula": "Cu2SO4", "space_group": "Fddd", "property": "electric field gradients and quadrupole couplings", "method": {"name": "r²SCAN+rVV10", "program": "dft", "known_error": "In our tests on 74 crystals, 83 quadrupole couplings of various elements lay typically 10% from the measured ones, and within 25% four times in five, though small ones can be far off."}, "notes": ["The gradients are for atoms at rest. Vzz is the tensor's principal value of largest size. A coupling is the size of eQVzz/h, for the isotope's tabulated quadrupole moment Q (Stone, IAEA, INDC(NDS)-0833, 2021).", "The remaining notes are on the crystal's structure and ground state.", "r²SCAN binds monovalent Cu in oxides too weakly against divalent Cu and the metal, by about 0.1 eV for each Cu atom in our test against measurement. So it makes Cu₂O unstable against CuO and Cu, though the real one is stable.", "r²SCAN+rVV10 puts Cu's and Ag's filled d levels too high, so such a compound's gap is typically 0.8 to 1.5 eV too narrow, and can close."], "structure": {"origin_choice": 2, "cell": {"a": 4.298, "b": 10.917, "c": 14.481}, "sites": [["Cu", "16g", 0.125, 0.125, 0.4303], ["S", "8a", 0.125, 0.125, 0.125], ["O", "32h", 0.0709, 0.2971, 0.4355]], "relaxed_in": "r²SCAN+rVV10", "starting_structure": "a calculated one from the Materials Project"}, "values": {"sites": {"Cu": {"Vzz_1e21_V_per_m2": -5.15, "asymmetry": 0.47, "Vzz_axis": "towards a neighbouring O", "isotope": "63Cu", "quadrupole_coupling_size_MHz": 27.4, "highest_NQR_line_MHz": 14.2}, "S": {"Vzz_1e21_V_per_m2": -1.14, "asymmetry": 0.18, "isotope": "33S", "quadrupole_coupling_size_MHz": 1.92, "highest_NQR_line_MHz": 0.964}, "O": {"Vzz_1e21_V_per_m2": 14.0, "asymmetry": 0.33, "isotope": "17O", "quadrupole_coupling_size_MHz": 8.67, "highest_NQR_line_MHz": 2.55}}}, "ground_state": {"method": "r²SCAN+rVV10", "program": "dft", "energy_above_hull_meV_per_atom": 86, "magnetic_order": "none"}, "notes_on_the_results": {"notes": ["By Löwdin's projections, Cu's d orbitals hold 9.73 electrons, and dxy + dx²−y² − (dxz + dyz)/2 − dz² is +0.21, with z along the axis of Vzz. These counts move charge from anions to cations, so they compare only between sites with like neighbours, and to about 0.03 electron. A positive imbalance makes Vzz more positive, but uneven p orbitals, which aren't counted, often outweigh it."]}, "run_times": {"this_property": ["r²SCAN+rVV10 single point with electric field gradients (14 atoms, 240 k-points): 17 s on 4 vCPUs (AMD EPYC).", "r²SCAN+rVV10 single point (14 atoms, 240 k-points): 25 s on 4 vCPUs (AMD EPYC).", "Together these used 2.8 vCPU-minutes."]}}